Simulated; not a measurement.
{"formula": "V5MoAl2", "space_group": "I4/mmm", "property": "orbital make-up of the electronic states", "method": {"name": "r²SCAN, with Löwdin's projections of the states", "program": "our DFT code", "known_error": "In our tests on 61 crystals, our DFT code and VASP agreed within 0.05 eV on a centre and 1 point on a share nine times in ten, but another choice of orbitals often changes a share by 10 to 60% of itself, and typically moves a centre by 0.1 eV, or by 0.3 for an early metal's d and 0.7 for a metal's p."}, "notes": ["Our DFT code projects the states on free atoms' orbitals, made orthogonal by Löwdin's method, and our own script averages over energy, so counts and shares are approximate.", "A shell's centre is the mean energy of the middle 80% of its filled states, over all its element's atoms, and its marks are the means around their 10% and 90% points. Its count includes its share of the bonds, so a formally empty shell has one too.", "Energies are from the Fermi level, and states are counted down to −17 eV. A shell may have gaps between its marks, so its centre is a mean and needn't be a level. Weight in a distant band can pull a mark far out, and the centre too.", "Densities of states are of both spins, and are converged to about 5%, except beside narrow peaks and in dips. Those at the Fermi level are averaged over about 0.1 eV, so beside a steep edge they take in its tail.", "The rest of the states lies in shells that aren't named, such as most elements' outer s, or in no orbital, as between the atoms. Most metals' empty p shells aren't projected on, so their neighbours' counts and shares take in part of that weight.", "The remaining notes are on the crystal's structure and ground state.", "r²SCAN can give a metal moments that are too large, or that the real one lacks, and can choose the wrong order."], "structure": {"cell": {"a": 4.394, "c": 11.832}, "sites": [["V", "2a", 0, 0, 0], ["V", "8g", 0, 0.5, 0.1171], ["Mo", "2b", 0, 0, 0.5], ["Al", "4e", 0, 0, 0.2494]], "relaxed_in": "r²SCAN", "starting_structure": "a calculated one from the Alexandria database"}, "values": {"filled_shells": {"V 3d": {"electrons_per_atom": 3.9, "centre_eV": -1.71, "lower_mark_eV": -3.6, "upper_mark_eV": -0.5}, "Mo 4d": {"electrons_per_atom": 5.4, "centre_eV": -2.52, "lower_mark_eV": -3.9, "upper_mark_eV": -1.2}, "Al 3p": {"electrons_per_atom": 2.5, "centre_eV": -3.05, "lower_mark_eV": -6.2, "upper_mark_eV": -0.9}}, "states_at_the_fermi_level_per_eV_per_atom": 0.56, "mean_states_per_eV_per_atom_in_ranges_from_the_fermi_level": {"−1.5 to 0 eV": 1.03, "−0.3 to 0 eV": 0.52, "0 to 0.3 eV": 0.56, "0 to 1.5 eV": 0.94}, "shares_at_the_fermi_level_percent": {"V 3d": 78, "Mo 4d": 4, "Al 3p": 3, "the rest": 15}, "states_at_the_fermi_level_per_eV_per_atom_of_its_element": {"V 3d": 0.7, "Mo 4d": 0.19, "Al 3p": 0.067}}, "ground_state": {"method": "r²SCAN", "program": "our DFT code", "energy_above_hull_meV_per_atom": 64, "magnetic_order": "antiferromagnetic"}, "notes_on_the_results": {"notes": ["Within 1.5 eV of the Fermi level the density of states, per eV and atom and averaged over about 0.1 eV, is highest (1.71) at +0.75 eV. It stays above half of that from +0.53 to +1.28 eV. Within 1.5 eV of the Fermi level it is lowest (0.48) at −0.20 eV."]}, "run_times": {"this_property": ["Our DFT code, r²SCAN single point with density of states (8 atoms, 9×9×9 k-mesh, 16×16×16 k-mesh for the density of states, spin-polarised): 87 s on 16 vCPUs (Intel Xeon)."]}}